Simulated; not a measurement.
{"formula": "NaSnICl2", "space_group": "P2_1/m", "property": "effective masses", "method": {"name": "r²SCAN+rVV10 without spin–orbit coupling or phonons, as the bare bands' conductivity masses, averaged over each edge's carriers at 300 K", "program": "The DFT code and BoltzTraP2 26.3.1", "known_error": "We have no test on bands as narrow as its holes', whose masses depend strongly on the functional, and whose real carriers often hop as small polarons, while in our tests the electrons' masses of 12 semiconductors were 8% off HSE06's."}, "notes": ["The layers lie in the bc plane.", "A carrier's mass is the harmonic mean over directions.", "The distance to the next band is the least at one k-point, among the states within 0.1 eV of the edge.", "Spin–orbit coupling on its heavy atoms can change the masses markedly.", "Coordinates of k are in the reciprocal axes of the conventional cell.", "The remaining notes are on the crystal's structure and ground state.", "The gap of a halide in r²SCAN+rVV10 is typically 25 to 35% too narrow, by our tests.", "With spin–orbit coupling a gap in r²SCAN+rVV10 is usually too narrow, so it needn't be nearer the real one than the gap without."], "caution": "Some of these results are doubtful; see the notes after them.", "structure": {"cell": {"a": 11.459, "b": 4.188, "c": 6.61, "beta": 101.08}, "sites": [["Na", "2e", 0.023, 0.25, 0.2447], ["Sn", "2e", 0.3016, 0.25, 0.9522], ["I", "2e", 0.5919, 0.25, 0.2963], ["Cl", "2e", 0.1179, 0.25, 0.6553], ["Cl", "2e", 0.8478, 0.25, -0.1101]], "relaxed_in": "r²SCAN+rVV10", "starting_structure": "a calculated one from the Alexandria database"}, "values": {"electron_mass_mₑ": 1.1, "electron_masses_by_direction_mₑ": {"along b": 0.57, "along c": 1.3, "normal to the bc plane": 10}, "electron_mass_within_layers_mₑ": 0.8, "electron_density_of_states_mass_mₑ": 2.6, "effective_density_of_conduction_states_at_300_K_per_cm3": 1.1e+20, "conduction_bottom_at": "near k = (0, 0.33, 0)", "distance_to_the_next_conduction_band_eV": 0.45, "hole_mass_mₑ": 3.8, "hole_masses_by_direction_mₑ": {"along b": 2.4, "at 12° from [10−1]": 3.6, "at 19° from [101]": 11}, "hole_mass_within_layers_mₑ": 3.3, "hole_density_of_states_mass_mₑ": 5.3, "effective_density_of_valence_states_at_300_K_per_cm3": 3.1e+20, "valence_top_at": "near k = (0.27, 0, 0.13)", "distance_to_the_next_valence_band_eV": 0.1}, "ground_state": {"method": "r²SCAN+rVV10", "program": "dft", "energy_above_hull_meV_per_atom": 45, "magnetic_order": "none"}, "notes_on_the_results": {"notes": ["HSE06 puts the valence top at Γ, so the holes' masses may differ from these.", "The remaining notes are on the crystal's structure and ground state.", "The crystal's relaxation moved far from the starting structure."]}, "run_times": {"this_property": ["r²SCAN+rVV10 single point with band energies, 6 runs (10 atoms, 36 k-points): from 10 s (bands at 172 k-points) to 21 s (bands at 320 k-points) on 16 vCPUs (Intel Xeon), summing to 83 s.", "r²SCAN+rVV10 single point with band energies (10 atoms, 36 k-points, bands at 2 k-points): 13 s on 4 vCPUs (Intel Xeon).", "BoltzTraP2, band interpolation and Boltzmann transport (10 atoms, 4 bands, 747 irreducible k-points): 25 s on 4 vCPUs (AMD EPYC).", "Together these used 25 vCPU-minutes."]}}